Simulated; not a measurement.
{"formula": "Sr2SnS3F2", "space_group": "Pnma", "property": "vacancy", "of": {"defect": "Sr vacancy", "charge": 0}, "method": {"name": "r²SCAN supercell, relaxed in a fixed cell", "program": "dft", "known_error": "In 25 pure metals the vacancy's energy was 0.3 eV from the measured one on average and up to 1.1 eV off, and five vacancies other than O's in compounds with a gap were 0.2 to 1.1 eV too low; no alloy or metallic compound was checked, and of magnetic compounds only two oxides, whose O vacancies were 0.3 and 0.9 eV too high."}, "notes": ["Only the neutral defect was calculated, though in a crystal with a gap a charged one may cost less.", "The values leave out spin–orbit coupling.", "The remaining notes are on the crystal's structure and ground state.", "The gap in r²SCAN is typically 20 to 30% too narrow, by our tests."], "structure": {"cell": {"a": 5.967, "b": 18.898, "c": 5.975}, "sites": [["Sr", "8d", 0.2469, 0.073, -0.0024], ["Sn", "4c", 0.343, 0.25, 0.5727], ["S", "4c", 0.2511, 0.25, -0.0238], ["S", "8d", 0.2571, 0.6326, -0.0137], ["F", "8d", 0.0008, 0.4997, 0.2525]], "relaxed_in": "r²SCAN", "starting_structure": "a measured one from the Crystallography Open Database"}, "values": {"formation_energy_with_its_atom_put_in_its_element_eV": null, "element_as": null, "change_of_net_moment_muB": null}, "ground_state": {"method": "r²SCAN", "program": "dft", "energy_above_hull_meV_per_atom": 0, "magnetic_order": "none"}, "notes_on_the_results": {"notes": ["Its energy isn't settled. Of the 97 atoms over 5.3 Å away, it moves 1 by more than the 0.5 Å that is allowed. The largest such move is S's 0.52 Å, so the supercell may be too small for it, or the crystal unstable. In a supercell of 128 atoms that repeats every 11.9 Å, the calculation gave 9.37 eV for the vacancy, against fcc Sr (space group Fm-3m, ferromagnetic in r²SCAN, unlike the real metal; the moments lower that metal by about 8 meV per Sr atom). The cell's net moment changed by 2.00 μB. A lone vacancy's energy in this crystal may be very different, so nothing here counts as a value. A learned potential (PET-OMat) gave DFT its first guess. Four further starting structures for DFT had a new bond between two of the vacancy's anions. Those gave no clearly lower form."]}, "run_times": {"this_property": ["The learned potential PET-OMat, relaxations of a supercell with a vacancy (127 atoms, 1 defect position): 63 s on 16 vCPUs (Intel Xeon).", "r²SCAN relaxation in a fixed cell, 13 runs (3 k-points): from 88 s (128 atoms, 6 steps) to 15 min (127 atoms, spin-polarised, 20 steps) on 16 vCPUs (Intel Xeon), summing to 78 min.", "r²SCAN single point, 28 runs: from 23 s (32 atoms, 48 k-points) to 7.2 min (127 atoms, 12 k-points, spin-polarised) on 16 vCPUs, summing to 76 min.", "r²SCAN single point (32 atoms, 12 k-points): 29 s on 4 vCPUs (Intel Xeon).", "Together these used 41 vCPU-hours.", "Its runs, timed or not, include those on the perfect crystal, but not any shared ones behind its element's energy."]}}